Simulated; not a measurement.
{"formula": "Sr2Ag3InSb4", "space_group": "P-4m2", "property": "optical response and colour of a metal", "method": {"name": "r²SCAN+rVV10", "program": "dft", "known_error": "In our tests on 21 metals, its reflectance near 633 nm missed the measured one by 4 percentage points in the median, but by 19 to 28 in copper, TiN and AuAl₂, and in an earlier test by 38 in VN."}, "notes": ["The spectrum is that of independent particles, without local fields or spin–orbit coupling. The free electrons' damping isn't calculated, but taken as 0.1 eV. The transitions between bands are smeared by 0.1 eV, and their lifetimes, which would smooth peaks and dips, are left out.", "A reflectance is a flat surface's at normal incidence, and the colour is that of its mirror reflection in daylight. They and ε are means over polarisations. The film is free-standing and has that mean ε, and the sunlight is AM1.5G. The sphere is far smaller than the wavelength, and a value for a range is a mean over photon energy. The dip is the lowest clear local minimum from 390 to 750 nm, and its place is only rough.", "r²SCAN+rVV10 puts the filled d bands of Ag too high, so any transitions from them begin too low, in a true metal by some tenths of an eV.", "The lowest plasmon is taken as the first energy at which ε₁ rises through zero with an ε₂ under 2, or under 5 if that zero is sharp. The strongest peak of energy loss can lie far higher. Over 8 eV ε₁ often grazes zero, so the plasmon can be many eV wide, and another zero could have counted. Its energy hasn't been tested against measurement."], "values": {"unscreened_plasma_energy_of_free_electrons_eV": 4.62, "least_unscreened_plasma_energy_over_polarisations_eV": 0.49, "polarisation_of_plasmon_and_onset": "across c", "lowest_plasmon_eV": 11.78, "interband_onset_eV": null, "reflectance_percent": {"450 nm": 48, "550 nm": 47, "633 nm": 41, "650 nm": 40}, "permittivity_at_633_nm": {"ε1": 10, "ε2": 12}, "dip_in_reflectance": {"wavelength_nm": 660, "reflectance_percent": 39}, "interband_ε2": {"0.5 eV": 12, "0.75 eV": 6.9, "1 eV": 9.9, "1.25 eV": 8.0, "1.5 eV": 8.1, "2 eV": 13, "3 eV": 15, "5 eV": 5.9}, "colour_CIELAB": {"L*": 74, "a*": -2, "b*": -2, "C*": 3}, "sunlight_absorbed_by_an_opaque_piece_percent": 48, "daylight_through_a_10_nm_film_percent": 27, "width_of_hyperbolic_range_eV": 0.97, "absorption_of_a_small_sphere_in_water_um2_per_um3": {"400 to 700 nm": 14, "700 to 1350 nm": 8.2}, "mean_interband_ε2_from_800_to_2500_nm": 8.5}, "structure": {"cell": {"a": 4.897, "c": 11.38}, "sites": [["Sr", "2g", 0, 0.5, 0.2676], ["Ag", "1a", 0, 0, 0], ["Ag", "2g", 0, 0.5, 0.6264], ["In", "1b", 0.5, 0.5, 0], ["Sb", "1c", 0.5, 0.5, 0.5], ["Sb", "1d", 0, 0, 0.5], ["Sb", "2g", 0, 0.5, 0.8621]], "relaxed_in": "r²SCAN+rVV10", "starting_structure": "a calculated one from the Alexandria database"}, "ground_state": {"method": "r²SCAN+rVV10", "program": "dft", "energy_above_hull_meV_per_atom": 118, "magnetic_order": "none"}, "notes_on_the_results": {"notes": ["The free electrons' plasma energy is 4.62 eV (5.7 across c and 0.5 along c). The plasmon is given for light polarised across c, where the crystal conducts best. That polarisation's ε₁ first rises through zero at 1.60 eV, but with an ε₂ of 9.2 that is too damped to count as a plasmon. The lowest zero that is sharp, or has little loss, is the plasmon at 11.78 eV.", "Up to 8 eV, the mean ε₂ of the transitions between bands has a local peak of 16 at 2.3 eV. For light polarised across c, the ε₂ of the transitions between bands is already over 1 at 0.3 eV, the lowest energy that is looked at, so no onset is given. A clear window, in which it stays under 1 just above the plasmon, is looked for only where the plasmon lies under 5 eV.", "At 633 nm, depending on the polarisation, it reflects 39% across c and 46% along c, a contrast of 7 points.", "Between 0.5 and 5 eV, a small sphere of it in water absorbs with its most prominent peak at 1.49 eV, where its cross-section for each volume is 13 μm² per μm³ and ε is −2.8 + 8.5i for the polarisation that absorbs most. By 5 eV that cross-section has risen further, to 93. The sphere's plasmon needs ε₁ near −3.5 and a small ε₂.", "From 0.3 eV, the lowest energy that is looked at, to 1.27 eV the crystal is hyperbolic: ε₁ is negative for one polarisation and positive for another, and in both larger in size than ε₂. The loss matters least at 0.64 eV, where ε is −69 + 22i across c and 19 + 3.6i along c. Its upper end is set by the negative ε₁, and just beyond it ε is −9.5 + 9.7i across c."]}, "run_times": {"this_property": ["r²SCAN+rVV10 single point with independent-particle optics (10 atoms, 256 k-points, 128-point k-mesh for the optics, 162 bands, k·p interpolation between the k-points): 4.5 min on 4 vCPUs (Intel Xeon)."]}}